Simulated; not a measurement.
{"material": "amorphous B₇₈H₂₂ at 1.967 g/cm³", "nominal_atomic_percent": {"B": 78.0, "H": 22.0}, "how_its_cells_were_made": "Learned potentials (NEPs) cooled 6 melts of about 118 atoms (starting temperature 2000 to 2400 K) at 4.5 to 19 K/ps, at the stated density. Of several coolings of each, the amorphous one of lowest energy was annealed by the learned potential PET-MAD. The amorphous ones were 6 from NEP89. VASP, in r²SCAN+rVV10 without spin, then relaxed each glass's atoms at 0 K. Springs hindered gas molecules from forming while it was hot. The density is an input. So fast a quench leaves far more dangling bonds than a real film has, and the composition may really crystallise or unmix.", "caution": "Some of these results are doubtful; see the notes after them.", "cell": "Number 5 of 6. One cell's values scatter about the glass's.", "atoms_in_the_cell": {"B": 92, "H": 26}, "structure": {"method": "A learned potential's quench, last relaxed in r²SCAN+rVV10 by our DFT code.", "cubic_cell_side_angstrom": 9.516, "positions_angstrom": {"B": [[1.23, 8.81, 7.36], [0.58, 2.5, 6.46], [3.05, 2.9, 8.16], [2.71, 9.06, 8.4], [8.37, 1.47, 6.96], [5.54, 0.73, 7.34], [8.9, 5.66, 0.82], [0.49, 0.94, 7.13], [0.29, 7.85, 6.1], [0.35, 0.86, 3.87], [3.83, 1.03, 0.81], [1.25, 1.21, 5.29], [4.6, 2.4, 1.74], [7.89, 2.65, 1.98], [1.58, 5.7, 5.23], [1.91, 5.11, 6.88], [2.16, 7.56, 8.32], [4.6, 3.86, 3.84], [6.73, 0.38, 1.35], [7.13, 0.86, 7.95], [1.33, 2.3, 8.26], [6.11, 8.54, 2.22], [4.24, 1.29, 6.12], [5.52, 1.39, 0.65], [3.45, 2.87, 6.36], [4.21, 4.24, 5.57], [7.01, 0.65, 6.2], [0.53, 6.12, 6.61], [4.3, 1.9, 7.74], [1.73, 4.12, 1.25], [1.49, 0.88, 2.51], [0.39, 7.36, 7.8], [5.13, 9.17, 0.89], [1.44, 6.01, 8.25], [6.42, 1.87, 2.21], [6.68, 5.03, 5.41], [3.8, 2.29, 3.48], [1.55, 9.04, 5.7], [5.48, 2.27, 3.62], [8.88, 4.37, 9.21], [8.51, 3.83, 3.2], [0.61, 3.11, 0.06], [7.81, 3.81, 4.79], [3.76, 9.07, 3.76], [1.28, 2.57, 1.75], [1.27, 0.56, 8.64], [8.92, 5.31, 2.53], [9.31, 8.51, 1.71], [8.24, 1.2, 3.89], [4.6, 0.98, 4.42], [0.78, 4.1, 2.84], [7.65, 1.96, 5.3], [1.89, 3.44, 7.04], [7.52, 2.5, 8.38], [1.83, 2.82, 5.43], [0.91, 5.61, 1.69], [8.59, 9.14, 3.33], [3.82, 7.2, 6.08], [6.81, 0.37, 3.05], [4.43, 8.33, 2.38], [9.26, 1.85, 1.19], [1.34, 7.69, 4.58], [0.85, 5.13, 0.06], [5.43, 8.91, 3.8], [9.37, 2.31, 2.84], [8.54, 3.15, 6.33], [3.13, 3.38, 4.6], [5.83, 1.77, 5.47], [4.02, 0.17, 7.44], [8.39, 0.29, 1.12], [1.5, 4.34, 4.28], [8.35, 2.91, 0.28], [2.84, 6.67, 4.6], [2.95, 8.6, 6.71], [5.87, 1.97, 8.58], [7.83, 4.37, 1.42], [6.73, 5.21, 7.18], [5.92, 3.47, 4.96], [3.26, 5.63, 5.94], [3.07, 9.48, 2.11], [3.04, 1.17, 8.8], [2.92, 1.73, 2.11], [0.75, 8.61, 3.22], [8.19, 4.79, 6.26], [5.55, 4.14, 6.55], [6.21, 3.76, 8.11], [3.13, 6.25, 7.58], [0.47, 0.26, 0.64], [1.43, 8.92, 1.71], [2.99, 1.61, 5.04], [7.96, 4.18, 7.82], [2.94, 8.32, 4.99]], "H": [[4.06, 7.23, 2.14], [6.68, 4.69, 1.39], [8.25, 6.52, 0.36], [3.4, 3.77, 8.89], [5.78, 8.22, 4.7], [3.31, 6.33, 3.58], [2.45, 8.47, 1.18], [5.77, 4.27, 9.1], [8.15, 8.23, 3.96], [6.64, 7.47, 2.21], [6.38, 5.95, 4.73], [5.06, 8.44, 9.47], [1.63, 6.47, 2.05], [8.68, 8.15, 5.88], [4.01, 5.92, 8.31], [8.88, 7.48, 1.47], [8.92, 7.54, 8.41], [4.99, 7.33, 6.16], [2.9, 4.27, 1.24], [4.68, 4.75, 3.07], [6.47, 6.28, 7.64], [8.9, 5.81, 6.05], [8.59, 6.17, 3.28], [7.46, 9.41, 8.56], [4.56, 3.52, 1.37], [7.07, 9.09, 5.73]]}}, "density": {"method": "It's an input.", "g_per_cm3": 1.97}, "pressure": {"method": "The static pressure at that density, in r²SCAN+rVV10 by our DFT code.", "known_error": "It was within 1.5 GPa of VASP's in 19 films. It depends on the quench, and isn't a prediction of a deposited film's stress.", "gpa": 5.7}, "thermal_conductivity": {"method": "Calculated by the harmonic theory of Allen and Feldman, in r²SCAN+rVV10 without spin, by our plane-wave PAW DFT code. That relaxed the cell's atoms again at its volume, to 0.003 eV/Å, and found its force constants by perturbation theory, at 500 eV and the k-point (¼, ¼, ¼). They were interpolated to 4×4×4 wavevectors, with the long-ranged forces of the Born charges. A mode's diffusivity sums its couplings to the others by the heat flux, and we gave that sum's delta function a Gaussian's standard deviation of 2.1 meV, which is four spacings of the lower half of the modes. The modes have Bose–Einstein statistics, and the structure is frozen at every temperature. Anharmonicity, the long free paths of sound waves, any electrons' heat and a film's interfaces are left out.", "known_error": "It failed its check, and can read far too low. For 17 films of silicon nitride, silicon and carbon at room temperature, it gave a median 0.7 of the measured value, and 0.4 to 1.0 for eight in ten. It told them apart no better than one constant does. Hydrogenated silicon came out at a third of the measured value, and a bulk diamond-like carbon at under a tenth. Three carbon films read 0.8 to 1.5 at room temperature, and 0.4 to 0.9 at 100 K.", "cautions": ["Some of these results are doubtful; see the notes after them."], "at_300_k_w_per_m_k": 1.0, "along_x_y_and_z_at_300_k_w_per_m_k": [1.13, 0.757, 1.11], "by_temperature_w_per_m_k": {"100 K": 0.355, "150 K": 0.558, "200 K": 0.734, "250 K": 0.882, "300 K": 1.0, "400 K": 1.17, "500 K": 1.27, "600 K": 1.34}, "notes_on_the_results": {"cautions": ["In this cell, halving or doubling the Gaussian changes the value at 300 K by 12%.", "In this cell, halving or doubling the Gaussian changes the value at 100 K by 32%."]}}, "dielectric_response": {"method": "Perturbation theory in r²SCAN+rVV10 by our DFT code, on a shifted 2×2×2 mesh, with the ions' part from the harmonic modes at Γ. One soft mode can dominate that part in a cell.", "known_error": "These weren't checked against measurements, and defect levels in a quenched cell's gap can inflate them. In 16 cells the electronic constant was a median 7% above that of a method in VASP, and the static one 11%.", "electronic_dielectric_constant": 10.4, "static_dielectric_constant": 13.4, "mean_born_charges_e": {"B": 0.06, "H": -0.23}}, "notes_on_the_results": {"caution": ["Some or all of this glass's cells have partly unmixed, into domains about as wide as a cell. So the values can depend on the cell's size, and needn't be a uniform glass's."]}, "run_times": ["r²SCAN+rVV10 relaxation, perturbation theory with a field and Allen–Feldman sums in our DFT code (118 atoms): 420 s on 16 vCPUs (AMD EPYC)."]}